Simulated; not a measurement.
{"conductor": "TaN (WC type)", "boundary": "(10-13) twin boundary", "disorientation_deg": 72, "series": ["The resistance of grain boundaries in TaN (WC type): twins by 180° on planes through [1-210]", "The resistance of grain boundaries in TaN (WC type): twins by 180° about the boundary's normal", "The resistance of the (10-13) twin boundary in WC type conductors"], "method": "Landauer transmission at zero bias between two semi-infinite perfect crystals, from plane-wave PAW DFT in our DFT code, in r²SCAN, PBEsol, LAK (the meta-GGA of Lebeda, Aschebrock and Kümmel) and PBEsol+SOC (with spin–orbit coupling), all on one structure. The junction's potential comes from a slab of 152 atoms, with about 25 Å or more of each crystal, k-points that span 57 Å or more, Fermi–Dirac occupations at 300 K and no search for lower electronic states. Each crystal's potential comes from a bulk run of its own. The plane waves fade out smoothly around 510 eV in r²SCAN, 480 eV in PBEsol, 570 eV in LAK and 480 eV in PBEsol+SOC. The conductance per area, G, is averaged over the electrons' energies at 300 K, with the atoms at rest, and is summed over 918 inequivalent k-points in r²SCAN, which the program refined. With G₁ and G₂ the perfect crystals' ballistic conductances, the specific resistance is 1/G − (1/G₁ + 1/G₂)/2, a formula that takes the arriving electrons' directions to be randomised. 1 fΩ m² is 10⁻¹⁵ Ω m². In r²SCAN, PBEsol, LAK and PBEsol+SOC we left out the program's second self-consistent run, at 300 K and on refined k-points.", "structure_found_by": "The clean boundary is flat, ordered and at 0 K. 2,001 trials on interatomic potentials, ranked by the learned potential PET-MAD, proposed its forms, at the crystal's own composition. r²SCAN relaxed the best in a periodic bicrystal, whose boundaries are about 13 Å apart, and this is the lowest that ended soundly, or the simplest that ties with it. It was then set between two perfect crystals at r²SCAN's lattice, which were held at the offset of that bicrystal's grains, and r²SCAN relaxed the 18 Å between them again, in a slab with about 7 Å or more of each.", "tests": "On 15 ordered grain boundaries in 11 conductors, 25 Å of each crystal in the slab changed the resistance by at most 0.5%. Relaxing a region about 10 Å thicker around each of those boundaries changed its resistance by at most 2%. As a second code, SIESTA with TBtrans repeated 200 of our smaller ordered boundaries in PBEsol, on the same structures and by the same formula. Of those, 95 had a guest, and 183 were drawn at random. It gave no result on 2 more. Our DFT code's whole resistance differed from SIESTA's by a median 1.3%, and by at most 20%.", "lab_check": "We found no usable measurement of the resistance of a boundary or fault in such a compound. On elemental metals' clean boundaries this method missed its lab check, as in earlier studies, since real polycrystals resisted up to several times as much.", "doubts": ["Some of these results are doubtful; see the notes after them."], "results": {"r²SCAN": {"specific_resistance_fOhm_m2": 90.7, "conductance_per_fOhm_m2": 0.007655, "perfect_crystal's_ballistic_conductance_per_fOhm_m2": 0.025, "percent_of_channels_reflected": 69.4, "program's_estimate_of_the_k_sum's_error_in_the_conductance_percent": 1.0}, "PBEsol": {"specific_resistance_fOhm_m2": 45.6, "conductance_per_fOhm_m2": 0.01333, "perfect_crystal's_ballistic_conductance_per_fOhm_m2": 0.0341, "percent_of_channels_reflected": 60.9, "program's_estimate_of_the_k_sum's_error_in_the_conductance_percent": 1.0}, "LAK": {"specific_resistance_fOhm_m2": 106, "conductance_per_fOhm_m2": 0.006377, "perfect_crystal's_ballistic_conductance_per_fOhm_m2": 0.0196, "percent_of_channels_reflected": 67.5, "program's_estimate_of_the_k_sum's_error_in_the_conductance_percent": 1.0}, "PBEsol+SOC": {"specific_resistance_fOhm_m2": 187, "conductance_per_fOhm_m2": 0.003936, "perfect_crystal's_ballistic_conductance_per_fOhm_m2": 0.0149, "percent_of_channels_reflected": 73.5, "program's_estimate_of_the_k_sum's_error_in_the_conductance_percent": 1.0}}, "range_across_methods_as_percent_of_their_mean": 131.6, "resistivity_that_one_such_boundary_across_a_line_every_10_nm_would_add_uOhm_cm": {"r²SCAN": 907, "PBEsol": 456, "LAK": 1060, "PBEsol+SOC": 1870}, "copper_calculated_likewise": {"boundary": "Σ5 (210)[001] symmetric tilt boundary", "specific_resistance_fOhm_m2": {"r²SCAN": 0.142, "PBEsol": 0.14, "LAK": 0.146}, "this_boundary's_over_that": {"r²SCAN": 640, "PBEsol": 330, "LAK": 730}}, "the_boundary": {"about": "In r²SCAN, for the clean boundary in the periodic bicrystal. A bond joins unlike atoms within 2.78 Å. An atom is disturbed if its neighbours lie, as a root mean square, over a tenth of the shortest bond from their places in either grain.", "lattice_constants_A": [2.937, 2.937, 2.885], "energy_J_m2": 2.235, "excess_volume_A3_per_A2": 0.31, "repeat's_area_A2": 24.0, "the_boundary's_plane_is": "no mirror or glide plane", "disturbed_atoms_per_nm2": 45.9, "net_bonds_missing_per_nm2": 12.5, "shortest_distances_A": {"bicrystal": {"N–N": 2.48, "N–Ta": 2.09, "Ta–Ta": 2.8}, "bulk": {"N–N": 2.88, "N–Ta": 2.23, "Ta–Ta": 2.88}}}, "its_electrons": {"method": "r²SCAN", "percent_reflected_at_0.15_eV_below_the_Fermi_level_at_it_and_0.15_eV_above": [57, 69, 79], "least_and_most_Bader_charge_e": {"between_the_crystals": {"Ta": [1.01, 1.86], "N": [-1.69, -1.61]}, "in_the_lower_crystal": {"Ta": 1.66, "N": -1.66}}}, "structure": {"repeat_in_the_plane_A": [[2.9365, 0.0, 0.0], [1.4683, 8.1564, 0.0]], "lower_crystal": {"fills_the_heights_below_A": 3.63, "vectors_A": [[-2.9365, 0.0, 0.0], [1.4683, -8.1564, 0.0], [-1.4683, 2.3787, 0.8994]], "atoms_A": [["Ta", 1.468, 3.598, 6.703], ["N", 1.468, 4.674, 8.652]]}, "atoms_between_A": [["Ta", 1.468, 4.619, 4.005], ["N", 1.468, 0.938, 4.155], ["Ta", 2.937, 6.998, 4.906], ["N", 2.937, 3.316, 5.049], ["Ta", 2.937, 1.219, 5.807], ["N", 1.468, 5.699, 5.95], ["Ta", 1.468, 3.6, 6.699], ["N", 2.937, 8.077, 6.856], ["Ta", 2.937, 5.982, 7.607], ["N", 2.937, 2.294, 7.737], ["Ta", 2.937, 0.204, 8.518], ["N", 1.468, 4.682, 8.624], ["Ta", 1.468, 2.587, 9.395], ["N", 2.937, 7.067, 9.554], ["Ta", 2.937, 4.922, 10.291], ["N", 2.937, 1.308, 10.463], ["N", 1.468, 3.689, 11.225], ["Ta", 1.468, 7.352, 11.24], ["N", 2.937, 6.032, 12.058], ["Ta", 1.468, 1.625, 12.108], ["Ta", 1.468, 5.024, 13.286], ["N", 2.937, 0.511, 13.295], ["Ta", 2.937, 2.621, 14.283], ["N", 2.937, 6.147, 14.533], ["Ta", 1.468, 0.126, 14.965], ["N", 1.468, 3.881, 15.306], ["Ta", 1.468, 5.933, 16.049], ["N", 2.937, 1.422, 16.115], ["Ta", 2.937, 3.549, 16.93], ["N", 2.937, 7.239, 17.061], ["Ta", 1.468, 1.147, 17.772], ["N", 1.468, 4.853, 17.983], ["Ta", 1.468, 6.947, 18.715], ["N", 2.937, 2.451, 18.85], ["Ta", 2.937, 4.56, 19.616], ["N", 1.468, 0.092, 19.752], ["Ta", 1.468, 2.177, 20.5], ["N", 1.468, 5.865, 20.66], ["Ta", 1.468, 7.96, 21.407], ["N", 2.937, 3.481, 21.553]], "upper_crystal": {"fills_the_heights_above_A": 21.931, "vectors_A": [[2.9365, 0.0, 0.0], [-1.4683, 8.1564, 0.0], [1.4683, -2.3787, 0.8994]], "atoms_A": [["Ta", 2.937, 4.559, 19.607], ["N", 2.937, 3.483, 21.556]]}}, "notes_on_the_results": {"doubts": ["In r²SCAN, PBEsol, LAK and PBEsol+SOC: a crystal has few channels. ", "In PBEsol+SOC: a crystal's potential in the slab strays from its bulk's by over 0.15 eV somewhere, so the slab may be too short.", "In PBEsol+SOC: the program warned of cutoff below recommended."]}, "run_times": ["r²SCAN relaxation between two leads, in our DFT code (72 atoms): 124 s on 32 vCPUs (AMD EPYC).", "r²SCAN transmission in our DFT code (152 atoms): 161 s on one H100.", "PBEsol transmission in our DFT code (152 atoms): 159 s on one H100.", "LAK transmission in our DFT code (152 atoms): 178 s on one H100.", "transmission in our DFT code, with no result as it ran out of memory: 141 s on one H100.", "PBEsol+SOC transmission in our DFT code, in which at least one calculation stopped for want of memory: 502 s on 32 vCPUs (Intel Xeon).", "PBEsol+SOC transmission in our DFT code (152 atoms): 1,303 s on one H100."]}